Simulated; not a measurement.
{"formula": "Y6As2Te3Se", "space_group": "C2/m", "property": "band gap", "method": {"name": "HSE06, without phonons or spin–orbit coupling, but for the values that name the coupling", "program": "dft", "known_error": "In our tests HSE06 closed several narrow gaps, of up to 0.3 eV, and an optical one of 0.75 eV. A zero can also be false where the real crystal has a lower symmetry."}, "notes": ["The calculation keeps the crystal's symmetry, so it could miss a gap that needs orbitals or charges to order, or atoms to pair."], "structure": {"cell": {"a": 18.515, "b": 4.178, "c": 8.517, "beta": 104.82}, "sites": [["Y", "4i", 0.1621, 0, 0.6053], ["Y", "4i", 0.1745, 0, 0.0648], ["Y", "4i", 0.4907, 0, 0.2641], ["As", "4i", 0.3332, 0, 0.167], ["Te", "2a", 0, 0, 0], ["Te", "4i", 0.335, 0, 0.6665], ["Se", "2c", 0, 0, 0.5]], "relaxed_in": "r²SCAN+rVV10", "starting_structure": "a calculated one from the Alexandria database"}, "values": {"band_gap_eV": 0.0, "band_gap_with_spin_orbit_eV": 0.0}, "ground_state": {"method": "r²SCAN+rVV10", "program": "dft", "energy_above_hull_meV_per_atom": 17, "band_gap_eV": 0.0, "band_gap_with_spin_orbit_eV": 0.0, "magnetic_order": "none"}, "notes_on_the_results": {"notes": ["When HSE06 is made self-consistent with spin–orbit coupling, there is still no gap."]}, "run_times": {"this_property": ["HSE06 single point with band energies (12 atoms, 80 k-points, bands at 11 k-points): 42 s on 32 vCPUs (AMD EPYC).", "r²SCAN+SOC single point with band energies (12 atoms, 96 k-points, with a search for the band edges over many further k-points): 49 s on 16 vCPUs (AMD EPYC).", "HSE06+SOC single point with band energies (12 atoms, 80 k-points, bands at 3 k-points): 8.7 min on 16 vCPUs (AMD EPYC).", "r²SCAN single point (12 atoms, 36 k-points): 10 s on 4 vCPUs (AMD EPYC).", "r²SCAN single point (12 atoms, 288 k-points): 14 s on 16 vCPUs (AMD EPYC).", "r²SCAN single point with band energies (12 atoms, 160 k-points, bands at 225 k-points): 18 s on 16 vCPUs (AMD EPYC).", "Together these used 3.1 vCPU-hours."]}}